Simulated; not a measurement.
{"material": "amorphous Ta₅₀Ti₃₀Nb₂₀ oxide", "nominal_atomic_percent": {"Nb": 5.97, "O": 70.15, "Ta": 14.93, "Ti": 8.96}, "how_its_cells_were_made": "The learned potential PET-MAD-S 1.6 cooled 6 melts of about 100 atoms (starting temperature 3700 to 4300 K) at 82 to 95 K/ps, with its pressure corrected to DFT's, to 45% of their starting temperature, and then to 300 K in a few ps. VASP, in r²SCAN+rVV10 without spin, then relaxed each glass's atoms and volume at 0 K. Springs kept the hot anions from pairing. So fast a quench leaves more disorder than a real glass has, and the composition may really crystallise or unmix.", "cell": "Number 6 of 6. One cell's values scatter about the glass's.", "atoms_in_the_cell": {"Nb": 6, "O": 73, "Ta": 16, "Ti": 9}, "structure": {"method": "A learned potential's quench, last relaxed in r²SCAN+rVV10 by our DFT code.", "cubic_cell_side_angstrom": 11.132, "positions_angstrom": {"Nb": [[0.13, 5.65, 11.09], [3.57, 2.24, 5.75], [5.94, 2.41, 10.85], [9.27, 7.19, 8.44], [1.76, 6.18, 8.47], [0.63, 2.64, 7.98]], "O": [[5.07, 8.96, 7.59], [1.93, 5.67, 10.51], [7.12, 0.45, 4.42], [0.19, 8.51, 5.47], [6.15, 0.83, 9.72], [5.14, 8.04, 2.1], [10.4, 3.68, 7.09], [9.61, 7.52, 3.93], [4.29, 6.72, 4.26], [4.39, 2.39, 7.49], [7.31, 0.53, 1.76], [2.5, 1.33, 4.24], [0.43, 8.03, 2.65], [2.84, 9.7, 4.38], [9.51, 4.84, 10.85], [2.04, 7.96, 9.04], [9.47, 3.28, 1.91], [9.76, 9.68, 0.99], [8.19, 5.1, 8.51], [1.73, 2.08, 6.62], [7.06, 2.96, 3.24], [3.97, 2.01, 10.04], [10.33, 8.75, 8.17], [1.6, 5.97, 4.07], [8.62, 6.98, 10.12], [4.28, 6.27, 0.6], [2.44, 9.35, 0.8], [1.62, 4.01, 8.63], [7.6, 8.21, 7.96], [3.4, 4.14, 5.48], [7.01, 9.08, 0.37], [9.71, 5.11, 3.97], [10.78, 10.88, 5.28], [0.17, 7.53, 0.18], [3.2, 3.79, 0.55], [3.7, 5.78, 8.72], [4.53, 0.13, 2.78], [6.94, 6.17, 3.76], [11.0, 0.4, 7.86], [1.48, 5.86, 6.69], [2.26, 1.12, 1.35], [5.39, 2.2, 1.38], [1.9, 9.74, 7.09], [9.24, 10.32, 3.5], [7.23, 8.93, 3.01], [9.58, 2.06, 4.3], [4.47, 8.52, 10.29], [0.09, 5.51, 1.82], [3.9, 0.14, 6.6], [8.76, 11.04, 9.39], [0.79, 10.37, 2.68], [7.73, 3.2, 10.98], [0.61, 10.11, 10.34], [10.99, 6.16, 9.02], [6.13, 6.62, 9.68], [7.44, 7.99, 5.36], [3.34, 7.52, 6.51], [8.66, 1.69, 6.66], [6.26, 0.02, 7.45], [5.81, 6.26, 6.85], [3.33, 10.75, 9.21], [10.01, 2.34, 9.31], [5.63, 4.26, 10.3], [9.29, 6.49, 6.64], [7.01, 6.16, 0.84], [7.97, 4.36, 5.61], [10.27, 1.14, 0.41], [8.45, 10.36, 6.56], [4.99, 2.01, 4.62], [5.36, 9.19, 5.13], [1.26, 1.51, 9.61], [0.55, 3.48, 0.14], [7.27, 2.64, 8.34]], "Ta": [[8.02, 9.98, 1.74], [2.2, 2.33, 11.1], [8.46, 6.32, 4.95], [5.89, 7.76, 3.81], [4.6, 0.77, 8.45], [6.82, 9.27, 6.67], [0.5, 9.2, 1.02], [3.56, 9.43, 6.08], [5.74, 7.65, 0.33], [8.53, 3.67, 7.25], [0.1, 9.86, 6.88], [2.95, 5.95, 5.32], [7.53, 5.24, 10.44], [10.53, 0.4, 9.82], [2.71, 0.03, 3.0], [8.89, 0.48, 5.01]], "Ti": [[9.78, 2.91, 0.17], [8.75, 3.45, 3.52], [6.07, 1.39, 3.13], [3.85, 5.11, 10.59], [11.09, 6.34, 3.37], [2.82, 9.25, 10.12], [7.77, 0.87, 8.14], [5.08, 7.04, 8.11], [10.78, 9.3, 3.93]]}}, "density": {"method": "The volume that VASP's r²SCAN+rVV10 gave after the learned potential's quench.", "known_error": "It was 4% from the measured density (root mean square) in 45 oxide glasses and dense films.", "g_per_cm3": 6.08}, "thermal_conductivity": {"method": "Calculated by the harmonic theory of Allen and Feldman, in r²SCAN+rVV10 without spin, by our plane-wave PAW DFT code. That relaxed the cell's atoms again at its volume, to 0.003 eV/Å, and found its force constants by perturbation theory, at 500 eV and Γ. They were interpolated to 4×4×4 wavevectors, with the long-ranged forces of the Born charges. A mode's diffusivity sums its couplings to the others by the heat flux, and we gave that sum's delta function a Gaussian's standard deviation of 1.1 meV, which is four spacings of the lower half of the modes. The modes have Bose–Einstein statistics, and the structure is frozen at every temperature. Anharmonicity, the long free paths of sound waves, any electrons' heat and a film's interfaces are left out.", "known_error": "It usually reads low, and it failed its check on films. For about 55 bulk oxide glasses at room temperature, it gave a median 0.8 of the measured value, and 0.65 to 1.1 for eight in ten. About a quarter of those were measured as diffusivities, which we multiplied by our own heat capacities. For 19 oxide and nitride films the median was 0.8 too, but that range was 0.5 to 1.6, and it predicted the changes between one laboratory's films no better than assuming none. In–Zn and In–Ga–Zn oxides read 0.45 to 0.75, and no oxide of Hf or Zr could be checked. Other temperatures are nearly unchecked, and the cold values can be much lower still, as Si₃N₄'s was at 100 K.", "at_300_k_w_per_m_k": 0.773, "along_x_y_and_z_at_300_k_w_per_m_k": [0.832, 0.757, 0.73], "by_temperature_w_per_m_k": {"100 K": 0.385, "150 K": 0.532, "200 K": 0.638, "250 K": 0.716, "300 K": 0.773, "400 K": 0.848, "500 K": 0.892, "600 K": 0.92}}, "dielectric_response": {"method": "Perturbation theory in r²SCAN+rVV10 by our DFT code, on a shifted 2×2×2 mesh, with the ions' part from the harmonic modes at Γ. One soft mode can dominate that part in a cell.", "known_error": "These weren't themselves checked against measurements. In 356 oxide cells both constants were a median 2% above those of a method in VASP, whose static constant erred by about 25% against measured oxides. That one was 1.6 to 1.8 times too high for five of nine films with much La or Zr, and only 0.4 to 0.6 of the four highest measured constants, those of Nb₂O₅, SrTa₂O₆, LaLuO₃ and a bismuth borate.", "electronic_dielectric_constant": 4.67, "static_dielectric_constant": 23.8, "mean_born_charges_e": {"Nb": 6.46, "O": -2.56, "Ta": 6.37, "Ti": 5.1}}, "run_times": ["r²SCAN+rVV10 relaxation, perturbation theory with a field and Allen–Feldman sums in our DFT code (104 atoms): 669 s on 16 vCPUs (AMD EPYC)."]}